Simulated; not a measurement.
{"series": "He through sheets with a six-atom hole (one ring) whose 6 rim atoms each carry one H", "what_changes": "the sheet", "about": "These values are gathered from the members' own records, and the series may have further members that aren't given here. A pair of members is compared in the methods that have both. The methods disagree on it if two put it in opposite orders, each by more than any stated margin, and it's otherwise too close to tell if one is within that margin. Signs are counted likewise. A percentage is null where the mean size is within the margin. Agreement between methods doesn't show that they're right.", "quantities": [{"quantity": "the highest saddle on the lowest way through that was found, over the free gas and the empty sheet (negative where it's no barrier to a molecule that comes from the gas), in eV", "methods_and_checks": ["Plane-wave PAW DFT in VASP 6.6.1, on a neutral, free-standing sheet. r²SCAN+rVV10 (in TaS₂ and NbS₂, rev-vdW-DF2) relaxed the minima and paths, which the learned potential PET-MAD-S 1.6 proposed, and the other functionals are single points at its structures. Energies are static, with no zero-point terms. This kind missed four of its five marks against measurements, in r²SCAN+rVV10, one of them only for want of two rates. The barriers out of bilayer silica's cage for Ar, Kr and Xe are 1% under, 11% over and 22% over those that we infer from release temperatures on Ru (Zhong et al., Adv. Funct. Mater. 29, 1806583), so their rise from Ar to Xe is 57% too steep. Ten wells on graphene are 19% deeper in all than values scaled from graphite's, and neon's twice as deep. Three wells' heights are within 4%. Of twelve measured limits on rates through perfect sheets, ten are met, and for two we have no rate. We found no measured barrier for a known vacancy, boundary or hole, so those are unchecked. The search can miss a lower path or minimum. Eight random cases were searched again, harder and from another seed: seven gave the same within 2 meV, and one a top 16% higher. In cells 1.8 times as large, three cases on graphene and h-BN had tops and wells within 7%. The other functionals are at the main one's lattice constant, so part of their spread is strain. In graphene and h-BN, RPBE gains about 0.8 eV for each Å by which the sheet's bonds lengthen in all, which can be most of a low barrier, and rev-vdW-DF2 a third of that. On the chalcogenides that turns the relaxations' noise into up to 0.01 eV, or all of helium's well. "], "members": [{"member": "graphene", "r²SCAN+rVV10": 0.41, "HSE06+D3(BJ)": 0.42, "rev-vdW-DF2": 0.46, "RPBE+D3(0)": 0.38}, {"member": "monolayer h-BN", "note": "At the top the sheet's bonds are 0.16 Å longer in all than when it is empty. By a fit across our cases, that alone lowers RPBE+D3(0)'s value by about 0.1 eV, as the sheet isn't at its own lattice constant, so the spread here isn't that of the fully relaxed methods.", "r²SCAN+rVV10": 0.49, "HSE06+D3(BJ)": 0.51, "rev-vdW-DF2": 0.47, "RPBE+D3(0)": 0.33}], "agreement": {"margin": 0.05, "all methods": {"on_each_member's_sign": {"agree": 2, "disagree": 0}, "on_each_pair's_order": {"agree": 0, "disagree": 0, "too_close_to_tell": 1}}, "HSE06+D3(BJ) against r²SCAN+rVV10": {"on_each_member's_sign": {"agree": 2, "disagree": 0}, "on_each_pair's_order": {"agree": 1, "disagree": 0}, "mean_difference": 0.015, "mean_absolute_difference_as_percent_of_the_mean_size": 3.3, "mean_absolute_difference_in_changes_between_members_as_percent_of_their_mean_size": 12.5}, "rev-vdW-DF2 against r²SCAN+rVV10": {"on_each_member's_sign": {"agree": 2, "disagree": 0}, "on_each_pair's_order": {"agree": 0, "disagree": 0, "too_close_to_tell": 1}, "mean_difference": 0.015, "mean_absolute_difference_as_percent_of_the_mean_size": 7.8, "mean_absolute_difference_in_changes_between_members_as_percent_of_their_mean_size": 87.5}, "RPBE+D3(0) against r²SCAN+rVV10": {"on_each_member's_sign": {"agree": 2, "disagree": 0}, "on_each_pair's_order": {"agree": 0, "disagree": 0, "too_close_to_tell": 1}, "mean_difference": -0.095, "mean_absolute_difference_as_percent_of_the_mean_size": 21.1, "mean_absolute_difference_in_changes_between_members_as_percent_of_their_mean_size": 162.5}}}, {"quantity": "the lowest unbonded minimum that was found at the opening before any hump of the way through, from above, over the free gas and the empty sheet (negative where it binds), in eV", "methods_and_checks": ["Plane-wave PAW DFT in VASP 6.6.1, on a neutral, free-standing sheet. r²SCAN+rVV10 (in TaS₂ and NbS₂, rev-vdW-DF2) relaxed the minima and paths, which the learned potential PET-MAD-S 1.6 proposed, and the other functionals are single points at its structures. Energies are static, with no zero-point terms. This kind missed four of its five marks against measurements, in r²SCAN+rVV10, one of them only for want of two rates. The barriers out of bilayer silica's cage for Ar, Kr and Xe are 1% under, 11% over and 22% over those that we infer from release temperatures on Ru (Zhong et al., Adv. Funct. Mater. 29, 1806583), so their rise from Ar to Xe is 57% too steep. Ten wells on graphene are 19% deeper in all than values scaled from graphite's, and neon's twice as deep. Three wells' heights are within 4%. Of twelve measured limits on rates through perfect sheets, ten are met, and for two we have no rate. We found no measured barrier for a known vacancy, boundary or hole, so those are unchecked. The search can miss a lower path or minimum. Eight random cases were searched again, harder and from another seed: seven gave the same within 2 meV, and one a top 16% higher. In cells 1.8 times as large, three cases on graphene and h-BN had tops and wells within 7%. The other functionals are at the main one's lattice constant, so part of their spread is strain. In graphene and h-BN, RPBE gains about 0.8 eV for each Å by which the sheet's bonds lengthen in all, which can be most of a low barrier, and rev-vdW-DF2 a third of that. On the chalcogenides that turns the relaxations' noise into up to 0.01 eV, or all of helium's well. "], "members": [{"member": "graphene", "r²SCAN+rVV10": -0.022, "HSE06+D3(BJ)": -0.025, "rev-vdW-DF2": -0.024, "RPBE+D3(0)": -0.036}, {"member": "monolayer h-BN", "r²SCAN+rVV10": -0.012, "HSE06+D3(BJ)": -0.011, "rev-vdW-DF2": -0.021, "RPBE+D3(0)": -0.032}], "agreement": {"margin": 0.02, "all methods": {"on_each_member's_sign": {"agree": 1, "disagree": 0, "too_close_to_tell": 1}, "on_each_pair's_order": {"agree": 0, "disagree": 0, "too_close_to_tell": 1}}, "HSE06+D3(BJ) against r²SCAN+rVV10": {"on_each_member's_sign": {"agree": 1, "disagree": 0, "too_close_to_tell": 1}, "on_each_pair's_order": {"agree": 0, "disagree": 0, "too_close_to_tell": 1}, "mean_difference": -0.001, "mean_absolute_difference_as_percent_of_the_mean_size": null, "mean_absolute_difference_in_changes_between_members_as_percent_of_their_mean_size": null}, "rev-vdW-DF2 against r²SCAN+rVV10": {"on_each_member's_sign": {"agree": 1, "disagree": 0, "too_close_to_tell": 1}, "on_each_pair's_order": {"agree": 0, "disagree": 0, "too_close_to_tell": 1}, "mean_difference": -0.0055, "mean_absolute_difference_as_percent_of_the_mean_size": null, "mean_absolute_difference_in_changes_between_members_as_percent_of_their_mean_size": null}, "RPBE+D3(0) against r²SCAN+rVV10": {"on_each_member's_sign": {"agree": 1, "disagree": 0, "too_close_to_tell": 1}, "on_each_pair's_order": {"agree": 0, "disagree": 0, "too_close_to_tell": 1}, "mean_difference": -0.017, "mean_absolute_difference_as_percent_of_the_mean_size": null, "mean_absolute_difference_in_changes_between_members_as_percent_of_their_mean_size": null}}}]}